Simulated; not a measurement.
{"formula": "HfPdAl", "space_group": "P-62m", "property": "plasma frequency and Fermi velocity", "method": {"name": "r²SCAN", "program": "The DFT code and BoltzTraP2 26.3.1", "known_error": "In our tests on 28 metals, its plasma frequencies missed the measured ones by 13% in the median and were mostly too high, most of all in the magnets Fe and FeSn, at 1.7 and 2.6 times the measured."}, "notes": ["BoltzTraP2 interpolated the bands from 294 irreducible k-points. The sums over the Fermi surface are at 300 K, without spin–orbit coupling. The plasma frequency is Drude's, unscreened. All electrons are taken to have one mean free path λ, which isn't calculated. Correlations that make electrons heavier are left out."], "caution": "Some of these results are doubtful; see the notes after them.", "structure": {"cell": {"a": 7.167, "c": 3.502}, "sites": [["Hf", "3f", 0.402, 0, 0], ["Pd", "1a", 0, 0, 0], ["Pd", "2d", "1/3", "2/3", 0.5], ["Al", "3g", 0.7414, 0, 0.5]], "relaxed_in": "r²SCAN", "starting_structure": "a calculated one from the Alexandria database"}, "values": {"plasma_frequency_eV": 2.95, "rms_fermi_velocity_1e5_m_per_s": 4.83, "resistivity_times_mean_free_path_1e-16_ohm_m2": 27.5, "lowest_plasma_frequency_eV": 0.97, "highest_plasma_frequency_eV": 4.92, "resistivity_times_mean_free_path_along_best_axis_1e-16_ohm_m2": 9.91, "resistivity_times_mean_free_path_along_worst_axis_1e-16_ohm_m2": 247}, "ground_state": {"method": "r²SCAN", "program": "dft", "energy_above_hull_meV_per_atom": 0, "magnetic_order": "none"}, "notes_on_the_results": {"notes": ["The plasma frequency is 0.97 eV in the ab plane and 4.92 along c, with a root mean square of 2.95. On their own k-mesh, these sums have 0.25 states per eV and atom at the Fermi level.", "The resistivity times λ is 247 × 10⁻¹⁶ Ω m² in the ab plane and 9.91 along c, with a harmonic mean of 27.5.", "Its free electrons move almost only along one direction. Such a metal often opens a gap by a Peierls distortion, which needs a larger cell or less symmetry than the relaxation allows."]}, "run_times": {"this_property": ["r²SCAN single point with band energies, 2 runs (9 atoms, 396 k-points): 25 s (bands at 56 k-points) and 36 s (bands at 120 k-points) on 4 vCPUs (AMD EPYC).", "r²SCAN single point with band energies, 3 runs (9 atoms, 396 k-points): from 18 s (bands at 294 k-points) to 26 s (bands at 320 k-points) on 16 vCPUs (AMD EPYC), summing to 68 s.", "BoltzTraP2, band interpolation and Boltzmann transport, 3 runs (9 atoms): from 3 s (5 bands, 56 irreducible k-points) to 4 s (6 bands, 294 irreducible k-points) on 4 vCPUs (Intel Xeon), summing to 10 s.", "Together these used 23 vCPU-minutes."]}}